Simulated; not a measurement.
{"formula": "ZrPS", "space_group": "P4/nmm", "property": "optical response and colour of a metal", "method": {"name": "r²SCAN", "program": "dft", "known_error": "In our tests on 21 metals, its reflectance near 633 nm missed the measured one by 4 percentage points in the median, but by 19 to 28 in copper, TiN and AuAl₂, and in an earlier test by 38 in VN."}, "notes": ["The spectrum is that of independent particles, without local fields or spin–orbit coupling. The free electrons' damping isn't calculated, but taken as 0.1 eV. The transitions between bands are smeared by 0.1 eV, and their lifetimes, which would smooth peaks and dips, are left out.", "A reflectance is a flat surface's at normal incidence, and the colour is that of its mirror reflection in daylight. They and ε are means over polarisations. The film is free-standing and has that mean ε, and the sunlight is AM1.5G. The sphere is far smaller than the wavelength, and a value for a range is a mean over photon energy. The dip is the lowest clear local minimum from 390 to 750 nm, and its place is only rough.", "The lowest plasmon is taken as the first energy at which ε₁ rises through zero with an ε₂ under 2, or under 5 if that zero is sharp. The strongest peak of energy loss can lie far higher. Over 8 eV ε₁ often grazes zero, so the plasmon can be many eV wide, and another zero could have counted. Its energy hasn't been tested against measurement."], "caution": "The crystal's structure or ground state is in some doubt; see the notes after the results.", "values": {"unscreened_plasma_energy_of_free_electrons_eV": 5.03, "least_unscreened_plasma_energy_over_polarisations_eV": 1.77, "polarisation_of_plasmon_and_onset": "across c", "lowest_plasmon_eV": 20.29, "interband_onset_eV": null, "reflectance_percent": {"450 nm": 38, "550 nm": 40, "633 nm": 43, "650 nm": 44}, "permittivity_at_633_nm": {"ε1": 4.5, "ε2": 11}, "dip_in_reflectance": {"wavelength_nm": 470, "reflectance_percent": 37}, "interband_ε2": {"0.5 eV": 18, "0.75 eV": 8.4, "1 eV": 9.3, "1.25 eV": 12, "1.5 eV": 14, "2 eV": 11, "3 eV": 14, "5 eV": 12}, "colour_CIELAB": {"L*": 69, "a*": 2, "b*": 2, "C*": 3}, "sunlight_absorbed_by_an_opaque_piece_percent": 50, "daylight_through_a_10_nm_film_percent": 38, "width_of_hyperbolic_range_eV": 0.27, "absorption_of_a_small_sphere_in_water_um2_per_um3": {"400 to 700 nm": 13, "700 to 1350 nm": 6.8}, "mean_interband_ε2_from_800_to_2500_nm": 11}, "structure": {"origin_choice": 2, "cell": {"a": 3.616, "c": 7.819}, "sites": [["Zr", "2c", 0.25, 0.25, 0.2564], ["P", "2a", 0.75, 0.25, 0], ["S", "2c", 0.25, 0.25, 0.6257]], "relaxed_in": "r²SCAN", "starting_structure": "a calculated one from the Alexandria database"}, "ground_state": {"method": "r²SCAN", "program": "dft", "energy_above_hull_meV_per_atom": 67, "magnetic_order": "none"}, "notes_on_the_results": {"notes": ["The free electrons' plasma energy is 5.03 eV (6.0 across c and 1.8 along c). The plasmon is given for light polarised across c, where the crystal conducts best. That polarisation's ε₁ first rises through zero at 1.95 eV, but with an ε₂ of 12 that is too damped to count as a plasmon. The lowest zero that is sharp, or has little loss, is the plasmon at 20.29 eV.", "Up to 8 eV, the mean ε₂ of the transitions between bands has local peaks of 14 at 1.4 eV and 15 at 3.9 eV. For light polarised across c, the ε₂ of the transitions between bands is already over 1 at 0.3 eV, the lowest energy that is looked at, so no onset is given. A clear window, in which it stays under 1 just above the plasmon, is looked for only where the plasmon lies under 5 eV.", "At 633 nm, depending on the polarisation, it reflects 45% across c and 39% along c, a contrast of 5 points by the unrounded values.", "Between 0.5 and 5 eV, a small sphere of it in water absorbs with its most prominent peak at 2.49 eV, where its cross-section for each volume is 14 μm² per μm³ and ε is 3.3 + 10i for the polarisation that absorbs most. By 5 eV that cross-section has risen further, to 37. The sphere's plasmon needs ε₁ near −3.5 and a small ε₂.", "From 0.78 eV to 1.05 eV the crystal is hyperbolic: ε₁ is negative for one polarisation and positive for another, and in both larger in size than ε₂. The loss matters least at 0.97 eV, where ε is −20 + 13i across c and 13 + 8.8i along c. Its lower end is set by the positive ε₁, and just beyond it ε is 9.6 + 9.8i along c. Its upper end is set by the negative ε₁, and just beyond it ε is −13 + 14i across c.", "The remaining notes are on the crystal's structure and ground state.", "The crystal lies 67 meV per atom above another structure of this formula, one from Alexandria in space group Immm."]}, "run_times": {"this_property": ["r²SCAN single point with independent-particle optics (6 atoms, 576 k-points, 66 bands, k·p interpolation between the k-points): 51 s on 4 vCPUs (Intel Xeon)."]}}